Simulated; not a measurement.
{"formula": "PuS2Cl2", "space_group": "C2/m", "property": "refractive index and optical absorption", "method": {"name": "r²SCAN+rVV10 by independent particles, moved to HSE06's gap, without excitons, local fields, phonons or spin–orbit coupling", "program": "dft", "known_error": "We have no test on magnets, and in our tests on 54 other crystals with direct gaps over 1.2 eV, it missed the refractive index measured below the gap by 3% on average."}, "notes": ["Spin–orbit coupling, which is left out, splits a partly filled f shell, and may change the gap and this spectrum markedly.", "The onsets share the error of HSE06's gap. We have no test on such magnets, and in our tests on four magnetic dioxides of actinides HSE06 missed the measured gap by 0.3 eV on average.", "The remaining notes are on the crystal's structure and ground state.", "A partly filled 5f shell has several states in r²SCAN, and a calculation can end in one that is up to 0.1 eV per atom above the lowest, with another gap and another ranking of the magnetic orders.", "r²SCAN puts the filled 5f levels of plutonium too high and the empty ones too low, so the real gap may be much wider than r²SCAN's, as it was by 1.5 to 2 eV in our tests of three dioxides.", "r²SCAN+rVV10 can choose the wrong magnetic order, or give one to a crystal that really has none."], "caution": "Some of these results are doubtful; see the notes after them.", "values": {"refractive_index_at_long_wavelengths": 2.34, "electronic_permittivity": 5.5, "refractive_index_at_589_nm": 1.99, "refractive_index_at_589_nm_by_polarisation": {"at 7° from b": 1.09, "at 49° from c": 2.41, "at 25° from a": 2.45}, "birefringence_at_long_wavelengths": 0.292, "birefringence_at_589_nm": 1.357, "abbe_number": null, "onset_of_direct_absorption_at_1_per_μm_eV": 1.54, "onset_above_band_gap_eV": 0.18, "onset_of_direct_absorption_at_10_per_μm_eV": 1.76, "direct_absorption_at_589_nm_per_μm": 24, "efficiency_of_an_ideal_solar_cell_0.5_μm_thick_by_direct_absorption_percent": 29.1}, "structure": {"cell": {"a": 6.846, "b": 12.557, "c": 6.69, "beta": 113.5}, "sites": [["Pu", "4g", 0, 0.1505, 0], ["S", "4i", 0.13, 0, 0.3277], ["S", "4i", 0.3233, 0, 0.1619], ["Cl", "8j", 0.2718, 0.3011, 0.2453]], "relaxed_in": "r²SCAN+rVV10", "starting_structure": "a calculated one from the Alexandria database"}, "ground_state": {"method": "r²SCAN+rVV10", "program": "dft", "energy_above_hull_meV_per_atom": 51, "magnetic_order": "antiferromagnetic", "kind_of_order_is_decided_in_this_method": false}, "notes_on_the_results": {"notes": ["Every transition is moved up by 0.76 eV, which makes the least direct gap 1.37 eV, as in HSE06. That is also its band gap, to within 0.02 eV.", "The transition across r²SCAN+rVV10's least direct gap is forbidden or nearly so: its Kane energy 2|p|²/m is under 0.01 eV. No transition at that point up to 3.0 eV higher has a mean Kane energy of 1 eV.", "Some polarisation reaches 1 per μm at 1.39 eV, and at 1.68 eV all of them do, a spread of 0.29 eV. The first polarisation lies at 22° from b and the last at 33° from c, 74° apart. In between, the strongest absorption falls back to 0.51 per μm, at 1.50 eV.", "Up to 8 eV, the mean ε₂, smoothed by 0.1 eV, has peaks of 4.8 at 2.0 eV, 2.4 at 3.4 eV, 2.6 at 4.4 eV and 5.5 at 7.4 eV.", "Light of 589 nm lies above the direct gap, so the index there is the real part of a complex one, which we haven't tested and which can change fast with the wavelength. The mean index doesn't rise from 656 nm to 486, where it is 2.90 and 2.11, so it has no Abbe number.", "The mean indices, the absorption, its onsets and the efficiency are from n and k averaged over the three principal polarisations, whose permittivities are the eigenvalues of the complex tensor. The electronic permittivity is the mean of those eigenvalues in the static limit, and so needn't be the mean index squared. At 589 nm the three polarisations have indices of 1.09, 2.43 and 2.44, and coefficients 4πk/λ of 40, 30 and 2.0 per μm. The principal polarisations aren't all linear here, so their indices differ from those of linear ones, which give the birefringence. The onsets that are given for single polarisations are for linear ones, which needn't be these. Where the polarisations differ much, a real film or powder can be far from their mean, depending on its grains' size and orientation. Strong transitions at lower photon energies push at least one polarisation's ε₁ near or below zero there. Local fields and those transitions' lifetimes would move and weaken that resonance, so the values at this wavelength are only rough.", "Sunlight (AM1.5G) offers 34.4 mA/cm² above the band gap of 1.36 eV, of which a film 500 nm thick on a mirror, with no reflection at its front, absorbs 29.9. With only the radiative loss of a perfect absorber with that gap, a film's efficiency would be 29.1%. That is as uncertain as the absorption near the edge.", "The shift exceeds the gap that it corrects, so the strength of the absorption near the edge is uncertain. Where that absorption is strong, the index is uncertain too, even at long wavelengths. In a magnet one shift for all transitions is crude, and those within an ion's own shell, which colour many such crystals, are missing. Its magnetic order, with its orbitals, has less symmetry than the given structure, and so adds to any difference between polarisations. Domains, or warmth, would average that part out. Local fields would lower the index and the absorption most for light polarised perpendicular to its layers. In our tests on four layered semiconductors, that index less the one within the layers was 0.2 to 0.6 too high, so a large birefringence may be half the real one, and a small one many times too small or of the wrong sign. With Pu, spin–orbit coupling could lower the edge by anything from almost nothing to about 1.2 eV, and no value from this spectrum is corrected for that. If p, d or f levels of Pu form a band edge, spin–orbit coupling mixes them, which can brighten a weak or forbidden transition, though not one that parity forbids, and can shrink the spread between polarisations. r²SCAN+rVV10 misplaces the f levels of Pu, so the transitions from or to them are unreliable.", "The remaining notes are on the crystal's structure and ground state.", "The ground state's moments on plutonium are the spins alone, without the orbital moments that spin–orbit coupling brings. The real moments on plutonium, and their order, may be quite different, or they may vanish.", "The magnetic order is undecided, since the lowest states are too close to rank with confidence.", "The gap depends on the order: in r²SCAN+rVV10 and on the same k-points, another state, with a net moment of 4.0 μB per formula unit, has a gap that is 0.10 eV narrower.", "A run with spin–orbit coupling can settle in several states, so it was started both afresh and from the saved density of a run without the coupling. The two ended 4 meV per Pu atom apart, which is too close to rank. The values with the coupling are those of the fresh start, and the start from the density had a gap of 0.56 eV. These starts can't rule out a still lower state. Each run that read the density was on the DFT code, and its time includes a repeat of the run that saved it."]}, "run_times": {"this_property": ["HSE06 single point with band energies, 2 runs (20 atoms, 18 k-points, bands at 8 k-points, spin-polarised): 9.8 to 13 min each on 32 vCPUs (AMD EPYC).", "PBEsol+U single point, with its SCF unconverged (20 atoms, 6 k-points, spin-polarised): 65 s on 4 vCPUs (Intel Xeon).", "PBEsol+U single point, 2 runs (20 atoms, 6 k-points, spin-polarised): 47 s to 4.2 min each on 4 vCPUs (Intel Xeon).", "PBEsol+U search for the lowest filling of the orbitals (20 atoms, 6 k-points, spin-polarised, light settings): 4.8 min on 4 vCPUs (Intel Xeon).", "r²SCAN+rVV10 single point with independent-particle optics, 2 runs (20 atoms, 90 k-points, spin-polarised): 15 min (1 k-point for the optics, 79 empty bands) and 73 min (143 empty bands, k·p interpolation between the k-points) on 16 vCPUs (Intel Xeon).", "Together these used 36 vCPU-hours."]}}